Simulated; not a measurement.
{"conductor": "NiAl (CsCl type)", "boundary": "Σ9 (221)[1-10] symmetric tilt boundary", "disorientation_deg": 38.9, "guest": "Cl in place of Ni", "series": ["The resistance that guests add to the Σ9 (221)[1-10] symmetric tilt boundary of NiAl (CsCl type)", "The resistance that Cl adds to conductors' grain boundaries"], "method": "Landauer transmission at zero bias between two semi-infinite perfect crystals, from plane-wave PAW DFT in our DFT code, in r²SCAN, PBEsol and LAK (the meta-GGA of Lebeda, Aschebrock and Kümmel), all on one structure. The junction's potential comes from a slab of 103 atoms, with about 15 Å or more of each crystal, k-points that span 38 Å or more, a Gaussian smearing of 0.1 eV and no search for lower electronic states. Each crystal's potential comes from a bulk run of its own. The plane waves fade out smoothly around 480 eV in r²SCAN, 390 eV in PBEsol and 570 eV in LAK. The conductance per area, G, is averaged over the electrons' energies at 300 K, with the atoms at rest, and is summed over 612 inequivalent k-points in r²SCAN, which the program refined. With G₁ and G₂ the perfect crystals' ballistic conductances, the specific resistance is 1/G − (1/G₁ + 1/G₂)/2, a formula that takes the arriving electrons' directions to be randomised. 1 fΩ m² is 10⁻¹⁵ Ω m². Those sizes and methods are of the cell with 4.06 guests per nm². The clean boundary has the same cutoffs, in its own repeat.", "structure_found_by": "The clean boundary is flat, ordered and at 0 K. 5,180 trials on interatomic potentials, ranked by the learned potential PET-MAD, proposed its forms, at the crystal's own composition. r²SCAN relaxed the best in a periodic bicrystal, whose boundaries are about 14 Å apart, and this is the lowest that ended soundly, or the simplest that ties with it. It was then set between two perfect crystals at r²SCAN's lattice, which were held at the offset of that bicrystal's grains, and r²SCAN relaxed the 20 Å between them again, in a slab with about 7 Å or more of each. At 1.35 guests per nm², a learned potential proposed the guest's sites, r²SCAN relaxed 8 of them, and the lowest sound one was taken. Each denser cell starts from that site in a smaller repeat, with no new search, so it needn't be the lowest form at its coverage, and whether it would form wasn't calculated. Every cell was relaxed as a bicrystal with guests at one of its two boundaries, whose grains could part and slide, and then between perfect crystals as the clean one was. The guests are an ordered array, and not a random one. The dilute guest had no moment over 0.1 μB, so no cell has spin.", "tests": "On 15 ordered grain boundaries in 11 conductors, 25 Å of each crystal in the slab changed the resistance by at most 0.5%. Relaxing a region about 10 Å thicker around each of those boundaries changed its resistance by at most 2%. As a second code, SIESTA with TBtrans repeated 200 of our smaller ordered boundaries in PBEsol, on the same structures and by the same formula. Of those, 95 had a guest, and 183 were drawn at random. It gave no result on 2 more. Our DFT code's whole resistance differed from SIESTA's by a median 1.3%, and by at most 20%. In seven null tests, in which the guest was the host's own atom in a shaken supercell, the resistance came within 1.5% of the clean boundary's, and our margin for a real change is twice that. Without the refined run, what the guests add in the main method moved by a median 0.2% of the clean boundary's resistance, and by at most 3%, in 51 cells of 19 cases. A null test at copper's coherent twin was then 3.6% off, so without that run the margin is 7% at a boundary that reflects under a tenth.", "lab_check": "We found no usable measurement of what a known amount of an impurity adds to a boundary's resistance. On elemental metals' clean boundaries this method missed its lab check, as in earlier studies, since real polycrystals resisted up to several times as much.", "doubts": ["Some of these results are doubtful; see the notes after them."], "the_dilute_site": {"about": "In r²SCAN, PBEsol and RPBE, on r²SCAN's structures, scaled to each method's lattice, at a fixed length and at 0 K. A negative energy favours the boundary over the guest's lowest such site in the bulk. In 20 tests, twice the area moved such an energy by about 0.04 eV on average (3 to 6% of the mean size), and by 0.2 eV at most. The lab check above isn't of these energies.", "sort": "in place of Ni", "distance_from_the_boundary's_plane_A": 1.0, "segregation_energy_eV": {"r²SCAN": -1.26, "PBEsol": -0.9, "RPBE": -1.03}}, "by_coverage": [{"guests_per_nm2": 1.35, "guests'_spacing_along_their_rows_and_between_those_A": [8.6, 8.6], "doubts": ["Some of these results are doubtful; see the notes after them."], "results": {"r²SCAN": {"specific_resistance_fOhm_m2": 1.21, "conductance_per_fOhm_m2": 0.465, "perfect_crystal's_ballistic_conductance_per_fOhm_m2": 1.06, "percent_of_channels_reflected": 56.1, "program's_estimate_of_the_k_sum's_error_in_the_conductance_percent": 0.9}, "PBEsol": {"specific_resistance_fOhm_m2": 1.16, "conductance_per_fOhm_m2": 0.4764, "perfect_crystal's_ballistic_conductance_per_fOhm_m2": 1.06, "percent_of_channels_reflected": 55.2, "program's_estimate_of_the_k_sum's_error_in_the_conductance_percent": 0.7}, "LAK": {"specific_resistance_fOhm_m2": 1.26, "conductance_per_fOhm_m2": 0.454, "perfect_crystal's_ballistic_conductance_per_fOhm_m2": 1.06, "percent_of_channels_reflected": 57.1, "program's_estimate_of_the_k_sum's_error_in_the_conductance_percent": 0.9}}, "clean_boundary's_specific_resistance_fOhm_m2": {"r²SCAN": 1.11, "PBEsol": 1.06, "LAK": 1.18}, "added_resistance_fOhm_m2": {"r²SCAN": 0.09, "PBEsol": 0.1, "LAK": 0.08}, "added_as_percent_of_the_clean": {"r²SCAN": 8, "PBEsol": 9, "LAK": 7}, "agreement": "All 3 methods with a value have it raise the resistance, by 7% to 9%.", "in_r²SCAN": {"guest's_neighbours_within_1.25_times_its_shortest_bonds_A": {"Al": [2.18, 2.68, 2.72, 2.73], "Ni": [2.28]}, "widening_over_the_clean_boundary_A": 0.11, "grains'_slide_from_the_start_A": 0.16, "largest_change_in_a_distance_under_3.5_A_from_the_start_A": 0.12, "guest's_Bader_charge_e": "left out, as the program doubted its basins"}, "notes_on_the_results": {"doubts": ["In r²SCAN and PBEsol and LAK this cell or the clean one lacks the second, refined self-consistent run, so their difference is less sure."]}}, {"guests_per_nm2": 4.06, "guests'_spacing_along_their_rows_and_between_those_A": [4.0, 6.1], "doubts": ["Some of these results are doubtful; see the notes after them."], "results": {"r²SCAN": {"specific_resistance_fOhm_m2": 2.15, "conductance_per_fOhm_m2": 0.3233, "perfect_crystal's_ballistic_conductance_per_fOhm_m2": 1.06, "percent_of_channels_reflected": 69.5, "program's_estimate_of_the_k_sum's_error_in_the_conductance_percent": 0.8}, "PBEsol": {"specific_resistance_fOhm_m2": 1.93, "conductance_per_fOhm_m2": 0.3485, "perfect_crystal's_ballistic_conductance_per_fOhm_m2": 1.06, "percent_of_channels_reflected": 67.2, "program's_estimate_of_the_k_sum's_error_in_the_conductance_percent": 0.8}, "LAK": {"specific_resistance_fOhm_m2": 2.36, "conductance_per_fOhm_m2": 0.3021, "perfect_crystal's_ballistic_conductance_per_fOhm_m2": 1.06, "percent_of_channels_reflected": 71.5, "program's_estimate_of_the_k_sum's_error_in_the_conductance_percent": 0.8}}, "clean_boundary's_specific_resistance_fOhm_m2": {"r²SCAN": 1.11, "PBEsol": 1.06, "LAK": 1.18}, "added_resistance_fOhm_m2": {"r²SCAN": 1.03, "PBEsol": 0.87, "LAK": 1.19}, "added_as_percent_of_the_clean": {"r²SCAN": 93, "PBEsol": 82, "LAK": 101}, "agreement": "All 3 methods with a value have it raise the resistance, by 82% to 101%.", "in_r²SCAN": {"guest's_neighbours_within_1.25_times_its_shortest_bonds_A": {"Al": [2.45, 2.52, 2.53, 3.05], "Ni": [2.57, 3.1]}, "widening_over_the_clean_boundary_A": 0.83, "grains'_slide_from_the_start_A": 0.88, "largest_change_in_a_distance_under_3.5_A_from_the_start_A": 1.34, "guest's_Bader_charge_e": -0.98}, "notes_on_the_results": {"doubts": ["From its start at the searched site the grains slid by 0.9 Å, and neighbours' distances changed by up to 1.3 Å. So the boundary has changed its form, and the added resistance includes that.", "In r²SCAN and PBEsol and LAK this cell or the clean one lacks the second, refined self-consistent run, so their difference is less sure."]}}], "the_boundary": {"about": "In r²SCAN, for the clean boundary in the periodic bicrystal. A bond joins unlike atoms within 3.1 Å. An atom is disturbed if its neighbours lie, as a root mean square, over a tenth of the shortest bond from their places in either grain.", "lattice_constants_A": [2.864, 2.864, 2.864], "energy_J_m2": 1.198, "excess_volume_A3_per_A2": 0.5, "repeat's_area_A2": 24.6, "the_boundary's_plane_is": "no mirror or glide plane", "disturbed_atoms_per_nm2": 61.0, "net_bonds_missing_per_nm2": 24.4, "shortest_distances_A": {"bicrystal": {"Al–Al": 2.65, "Al–Ni": 2.34, "Ni–Ni": 2.4}, "bulk": {"Al–Al": 2.86, "Al–Ni": 2.48, "Ni–Ni": 2.86}}}, "structure_at_4.06_guests_per_nm2": {"guest's_place_among_the_atoms_between_counted_from_0": 23, "repeat_in_the_plane_A": [[4.05, 0.0, 0.0], [2.025, 6.075, 0.0]], "lower_crystal": {"fills_the_heights_below_A": 3.839, "vectors_A": [[4.05, 0.0, 0.0], [-2.025, 6.075, 0.0], [0.0, -2.7, 0.9546]], "atoms_A": [["Ni", 2.048, 4.791, 4.555], ["Al", 2.048, 4.116, 6.942]]}, "atoms_between_A": [["Al", 2.048, 0.065, 4.071], ["Ni", 2.049, 4.792, 4.555], ["Al", 4.072, 3.44, 5.035], ["Ni", 2.046, 2.081, 5.51], ["Al", 4.07, 0.744, 6.001], ["Ni", 4.069, 5.481, 6.445], ["Al", 2.044, 4.117, 6.929], ["Ni", 4.067, 2.772, 7.429], ["Al", 2.045, 1.422, 7.908], ["Ni", 0.021, 0.055, 8.409], ["Al", 4.07, 4.794, 8.79], ["Ni", 2.043, 3.473, 9.321], ["Al", 4.072, 2.032, 9.823], ["Ni", 2.061, 0.651, 10.228], ["Al", 2.055, 5.538, 11.039], ["Ni", 4.08, 4.071, 11.037], ["Al", 2.027, 2.727, 11.638], ["Ni", 4.058, 1.744, 12.47], ["Ni", 2.056, 0.049, 12.575], ["Al", 3.959, 3.922, 13.39], ["Al", 2.078, 5.911, 13.932], ["Al", 2.063, 1.761, 14.172], ["Ni", 4.121, 5.704, 15.209], ["Cl", 4.898, 3.292, 15.642], ["Al", 2.164, 5.82, 16.728], ["Ni", 2.175, 0.941, 17.405], ["Al", 4.166, 2.295, 17.849], ["Ni", 2.171, 3.622, 18.427], ["Al", 4.186, 4.968, 18.664], ["Ni", 0.142, 0.189, 19.186], ["Al", 2.163, 1.589, 19.713], ["Ni", 4.203, 2.986, 20.218], ["Al", 2.17, 4.326, 20.699], ["Ni", 4.191, 5.671, 21.115], ["Al", 4.191, 0.936, 21.603], ["Ni", 2.168, 2.296, 22.08], ["Al", 4.191, 3.65, 22.587], ["Ni", 2.164, 4.998, 23.067], ["Al", 2.164, 0.269, 23.519], ["Ni", 4.187, 1.614, 23.993], ["Al", 2.164, 2.962, 24.481]], "upper_crystal": {"fills_the_heights_above_A": 24.721, "vectors_A": [[-4.05, 0.0, 0.0], [2.025, -6.075, 0.0], [0.0, 2.7, 0.9546]], "atoms_A": [["Ni", 4.189, 0.266, 19.233], ["Al", 4.189, 0.941, 21.619]]}}, "notes_on_the_results": {"doubts": ["Few or none of the search's random starts led straight to this form, so a lower one may well exist."]}, "run_times": ["r²SCAN relaxation between two leads, in our DFT code (70 atoms): 10 s on one H200.", "r²SCAN relaxation of a bicrystal and its third vector, in our DFT code, 2 runs (168 atoms): 56 to 213 s each on 32 vCPUs (AMD EPYC 9755).", "r²SCAN relaxation between two leads, in our DFT code, 2 runs (71 to 210 atoms): 77 to 1,261 s each on 32 vCPUs (AMD EPYC, AMD EPYC 9755).", "r²SCAN transmission in our DFT code (306 atoms): 215 s on one H100.", "PBEsol transmission in our DFT code (306 atoms): 244 s on one H100.", "LAK transmission in our DFT code (306 atoms): 343 s on one H100.", "r²SCAN transmission in our DFT code, 2 runs (102 to 103 atoms): 524 to 1,167 s each on 32 vCPUs (AMD EPYC 9755).", "PBEsol transmission in our DFT code, 2 runs (102 to 103 atoms): 387 to 742 s each on 32 vCPUs (AMD EPYC, Intel Xeon).", "LAK transmission in our DFT code, 2 runs (102 to 103 atoms): 718 to 1,608 s each on 32 vCPUs (AMD EPYC 9755, Intel Xeon).", "r²SCAN relaxation of a bicrystal and its third vector, in our DFT code, 2 runs (56 atoms): 34 to 316 s each on 16 vCPUs (AMD EPYC 9755, Intel Xeon 6975P-C)."]}